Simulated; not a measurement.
{"formula": "Ca2Y4Sb3N2", "space_group": "I4/mmm", "property": "electric field gradients and quadrupole couplings", "method": {"name": "r²SCAN+rVV10", "program": "dft", "known_error": "In our tests on 74 crystals, 83 quadrupole couplings of various elements lay typically 10% from the measured ones, and within 25% four times in five, though small ones can be far off."}, "notes": ["The gradients are for atoms at rest. Vzz is the tensor's principal value of largest size. A coupling is the size of eQVzz/h, for the isotope's tabulated quadrupole moment Q (Stone, IAEA, INDC(NDS)-0833, 2021). A site's number counts its element's sites in the structure's order.", "Spin–orbit coupling is left out, which can move the gradients at and beside Sb. In our tests it moved some heavy elements' by next to nothing, and Bi's in Bi₂Se₃ by over half."], "caution": "Some of these results are doubtful; see the notes after them.", "values": {"sites": {"Ca": {"Vzz_1e21_V_per_m2": -4.18, "asymmetry": 0.0, "isotope": "43Ca", "quadrupole_coupling_size_MHz": 4.13, "highest_NQR_line_MHz": 0.884}, "Y": {"Vzz_1e21_V_per_m2": -19.6, "asymmetry": 0.03}, "Sb1": {"Vzz_1e21_V_per_m2": 5.1, "asymmetry": 0.0, "Vzz_axis": "along c", "isotope": "121Sb", "quadrupole_coupling_size_MHz": 66.9, "highest_NQR_line_MHz": 20.1}, "Sb2": {"Vzz_1e21_V_per_m2": -0.17, "asymmetry": 0.0, "Vzz_axis": "along c (towards a neighbouring Ca)", "isotope": "121Sb", "quadrupole_coupling_size_MHz": 2.26, "highest_NQR_line_MHz": 0.678}, "N": {"Vzz_1e21_V_per_m2": 1.25, "asymmetry": 0.0, "isotope": "14N", "quadrupole_coupling_size_MHz": 0.62, "highest_NQR_line_MHz": 0.465}}}, "structure": {"cell": {"a": 4.687, "c": 24.802}, "sites": [["Ca", "4e", 0, 0, 0.3063], ["Y", "8g", 0, 0.5, 0.0853], ["Sb", "2a", 0, 0, 0], ["Sb", "4e", 0, 0, 0.1766], ["N", "4e", 0, 0, 0.4035]], "relaxed_in": "r²SCAN+rVV10", "starting_structure": "a calculated one from the Alexandria database"}, "ground_state": {"method": "r²SCAN+rVV10", "program": "dft", "energy_above_hull_meV_per_atom": 104, "magnetic_order": "none"}, "notes_on_the_results": {"notes": ["At Sb2, a coarser mesh of k-points changes the gradient by 21%.", "By Löwdin's projections, Sb1's p orbital along the axis of Vzz holds 1.28 electrons, and the two across it 1.38 each on average; Sb2's p orbital along the axis of Vzz holds 1.38 electrons, and the two across it 1.38 each on average. These counts move charge from anions to cations, so they compare only between sites with like neighbours, and to about 0.03 electron. In our tests an imbalance of under 0.2 electron followed the gradient poorly.", "At Ca, Y and N, a coarser mesh of k-points may change the gradient by up to a quarter, or by 0.04 × 10²¹ V/m² where it is small."]}, "run_times": {"this_property": ["r²SCAN+rVV10 single point with electric field gradients (11 atoms, 675 k-points): 15 s on 16 vCPUs (Intel Xeon).", "r²SCAN+rVV10 single point with electric field gradients (11 atoms, 324 k-points): 31 s on 4 vCPUs (Intel Xeon).", "r²SCAN+rVV10 single point (11 atoms, 324 k-points): 34 s on 4 vCPUs (Intel Xeon).", "Together these used 8.3 vCPU-minutes."]}}